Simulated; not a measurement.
{"formula": "Dy2Mn3Cu9P7", "space_group": "P-6", "property": "relaxed structure and formation energy", "method": {"name": "r²SCAN", "program": "our DFT code", "known_error": "On magnetic metals in our tests, it missed measured formation enthalpies by 0.08 eV per atom and volumes by 2% on average. Its competing phases and elements may have used any of our builds. Put on one zero, their energies agreed within 0.13 meV per atom in nine of ten, but about one magnetic run in fifty ended in another state."}, "notes": ["A learned potential took the relaxation's first steps, and DFT finished it. No distortion of lower symmetry was looked for, except any that an order of spins or orbitals brings, so the crystal may be unstable against one.", "The hull is built from a list of measured and predicted phases of these elements, in the same method. Most of those were relaxed by a learned potential and then loosely by DFT, which in a few left the potential's cell as it was.", "A label such as Dy1 counts that element's sites, in the structure's order.", "Our list of phases has no other structure of this formula, so none was compared.", "Dy is calculated as trivalent, with its 4f electrons held in the core, so their moment and levels are left out. Its PAW file is pslibrary's, regenerated with an added f projector that was set by agreement with VASP.", "Holding 4f in the core leaves false steps in formation energy from one lanthanide to the next. The energy above the hull mostly cancels these steps. A frozen 4f shell overstates the lanthanides' contraction.", "r²SCAN can give a metal moments that are too large, or that the real one lacks, and can choose the wrong order."], "caution": "Some of these results are doubtful; see the notes after them.", "structure": {"cell": {"a": 9.527, "c": 3.768}, "sites": [["Dy", "1a", 0, 0, 0], ["Dy", "1d", "1/3", "2/3", 0.5], ["Mn", "3j", 0.4458, 0.2048, 0], ["Cu", "3j", 0.0966, 0.7227, 0], ["Cu", "3k", 0.0456, 0.2861, 0.5], ["Cu", "3k", 0.4997, 0.4489, 0.5], ["P", "1f", "2/3", "1/3", 0.5], ["P", "3j", 0.0835, 0.461, 0], ["P", "3k", 0.2461, 0.2048, 0.5]], "relaxed_in": "r²SCAN", "before_relaxation": {"source": "a measured one from the Crystallography Open Database", "space_group": "P-6", "cell": {"a": 9.597, "c": 3.776}, "sites": [["Dy", "1a", 0, 0, 0], ["Dy", "1d", "1/3", "2/3", 0.5], ["Mn", "3j", 0.4431, 0.2017, 0], ["Cu", "3j", 0.0956, 0.7224, 0], ["Cu", "3k", 0.0471, 0.2872, 0.5], ["Cu", "3k", 0.4989, 0.448, 0.5], ["P", "1f", "2/3", "1/3", 0.5], ["P", "3j", 0.086, 0.4634, 0], ["P", "3k", 0.2445, 0.2025, 0.5]]}}, "values": {"formation_energy_eV_per_atom": -0.576, "energy_above_hull_meV_per_atom": 0, "band_gap_eV": 0.0, "states_at_fermi_level_per_eV_per_atom": 0.06, "unenhanced_sommerfeld_coefficient_mJ_per_K2_per_mol_of_atoms": 0.15, "density_g_per_cm3": 7.17, "volume_Å3_per_atom": 14.1, "magnetic_order_without_4f_moments": "antiferromagnetic", "kind_of_order_is_decided_in_this_method": false, "net_moment_without_4f_moments_μB_per_formula_unit": 0.0, "dimensions_of_bonding": 3, "is_polar": false, "nearest_neighbours_Å": {"Cu–P": 2.34, "Mn–P": 2.49, "Dy–P": 2.88}, "neighbours": {"Dy1": "6 P at 2.88 Å and 9 Cu (6 at 3.16 and 3 at 3.20 Å) [DyP₆ trigonal prism]", "Dy2": "6 P at 2.90 Å and 12 Cu (9 at 3.18 and 3 at 3.27 Å) [DyP₆ trigonal prism]", "Mn": "5 P (1 at 2.49, 2 at 2.63 and 2 at 2.68 Å), 7 Cu at 2.79 to 2.90 Å and 2 Mn at 3.17 Å", "Cu1": "4 P (1 at 2.37, 2 at 2.40 and 1 at 2.43 Å), 4 Cu (2 at 2.65 and 2 at 2.70 Å), 1 Mn at 2.79 Å and 3 Dy (2 at 3.18 and 1 at 3.20 Å) [CuP₄ tetrahedron, angles 104 to 112°]", "Cu2": "4 P (1 at 2.36, 1 at 2.39 and 2 at 2.42 Å), 3 Cu (1 at 2.62 and 2 at 2.70 Å), 2 Mn at 2.90 Å and 3 Dy (2 at 3.16 and 1 at 3.27 Å) [CuP₄ tetrahedron, angles 102 to 114°]", "Cu3": "4 P (1 at 2.34, 1 at 2.37 and 2 at 2.41 Å), 3 Cu (1 at 2.62 and 2 at 2.65 Å), 4 Mn (2 at 2.83 and 2 at 2.86 Å) and 1 Dy at 3.18 Å [CuP₄ tetrahedron, angles 98 to 114°]", "P1": "3 Cu at 2.34 Å and 6 Mn at 2.63 Å [PCu₃Mn₆ tricapped trigonal prism]", "P2": "6 Cu at 2.37 to 2.43 Å, 1 Mn at 2.49 Å and 2 Dy at 2.90 Å", "P3": "5 Cu at 2.36 to 2.40 Å, 2 Mn at 2.68 Å and 2 Dy at 2.88 Å"}, "shortest_distances_of_other_pairs_Å": {"Dy–Mn": 3.68, "Dy–Dy": 3.77}, "lowest_mixture_of_other_formulas": [{"formula": "DyMnCu4P3", "space_group": "Pnma", "share_of_atoms": 0.857, "formation_energy_eV_per_atom": -0.608, "structure_is_from": "the Materials Project"}, {"formula": "MnCu2P", "space_group": "I4_1/amd", "share_of_atoms": 0.095, "formation_energy_eV_per_atom": -0.297, "structure_is_from": "our own calculations"}, {"formula": "MnP", "space_group": "Pnma", "share_of_atoms": 0.048, "formation_energy_eV_per_atom": -0.558, "structure_is_from": "the Materials Project"}], "energy_above_that_mixture_meV_per_atom": 0}, "measured": ["Measured at 173 K: a = 9.597 Å and c = 3.776 Å (Stoyko et al., Inorganic Chemistry, 2013; COD 4333632). The relaxed volume is 1.7% smaller. In the measured cell, the relaxed fractional coordinates put every atom within 0.03 Å of its measured place.", "Measured: volume 14.34 Å³/atom (173 K, diffraction)."], "notes_on_the_results": {"notes": ["The states at the Fermi level are averaged over about 0.1 eV. Its bands overlap so little that this average may be what gives it most of them, so they and the Sommerfeld coefficient are only rough.", "Through its 6 P, Dy1 shares faces with 2 Dy, edges with 3 Mn and 9 Cu, and corners with 6 Mn and 12 Cu. Through its 6 P, Dy2 shares faces with 2 Dy, edges with 12 Cu, and corners with 6 Mn and 12 Cu. Through its 5 P, Mn shares edges with 1 Dy, 4 Mn and 7 Cu, and corners with 4 Dy, 4 Mn (Mn–P–Mn 139°) and 8 Cu. Through its 4 P, Cu1 shares edges with 3 Dy, 1 Mn and 4 Cu, and corners with 2 Dy, 4 Mn and 10 Cu (Cu–P–Cu 104 to 135°). Through its 4 P, Cu2 shares edges with 3 Dy, 2 Mn and 3 Cu, and corners with 2 Dy, 2 Mn and 12 Cu (Cu–P–Cu 102 to 144°). Through its 4 P, Cu3 shares edges with 1 Dy, 4 Mn and 3 Cu, and corners with 4 Dy, 2 Mn and 10 Cu (Cu–P–Cu 103 to 144°).", "The formation energy is relative to hcp Dy (taken without spin, though weak 5d moments would lower that metal by about 20 meV per atom in r²SCAN with 4f frozen), antiferromagnetic δ-Mn (lower in r²SCAN than its usual form), fcc Cu and black P (measured enthalpies usually start from red P or else from white P, which lies higher).", "The relaxed crystal is itself among the listed phases, one from the Materials Project, and the Materials Project or the COD lists a sample in its space group.", "The magnetic order is undecided, since the lowest states are too close to rank with confidence.", "A non-collinear magnetic order, of which none was calculated, is likely to be lower.", "In its magnetic order, a distortion shifts atoms by up to 0.03 Å, which is averaged out in the structure that is given.", "It has no gap, as the valence and conduction bands overlap, by at least 0.13 eV.", "Its bands, in r²SCAN, touch or overlap only slightly, and that functional can close a real gap."]}, "run_times": {"relaxation_and_ground_state": ["The learned potential PET-OMat, first guess at the structure, which DFT may not use (21 atoms): 11 s on 4 vCPUs (AMD EPYC).", "Our DFT code, r²SCAN single point (21 atoms, 54 k-points, spin-polarised): 40 s on 4 vCPUs (AMD EPYC).", "Our DFT code, r²SCAN single point, 13 runs (spin-polarised): from 18 s (21 atoms, 176 k-points, light settings) to 2.8 min (42 atoms, 96 k-points, light settings) on 16 vCPUs (AMD EPYC), summing to 16 min.", "Our DFT code, r²SCAN relaxation, 3 runs (spin-polarised): from 47 s (21 atoms, 160 k-points, 6 steps) to 95 s (21 atoms, 160 k-points, 5 steps) on 16 vCPUs (AMD EPYC), summing to 3.7 min.", "Our DFT code, r²SCAN single point with band energies, 3 runs (42 atoms, 234 k-points, spin-polarised): from 3.8 min (bands at 15 k-points) to 7.0 min (bands at 140 k-points) on 16 vCPUs (AMD EPYC), summing to 15 min.", "Together these used 9.4 vCPU-hours."]}}